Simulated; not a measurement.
{"formula": "Sc3TlB", "space_group": "Pm-3m", "property": "phonon-limited electrical resistivity", "method": {"name": "Harmonic phonons and their coupling to the electrons by linear response in r²SCAN, without spin–orbit coupling, and then the Boltzmann equation, whose result our own script scales to the converged plasma energy", "program": "dft", "known_error": "In our tests it gave 0.35 to 1.6 times the measured resistivities of 37 compounds, and typically 0.85 times."}, "notes": ["The mesh of phonons stands for a supercell 14 Å wide. The electrons' smearing of 0.4 eV, with which the phonons were calculated, can hide a weak charge-density wave. For the sums over the Fermi surface, the phonons and their coupling were interpolated onto a much denser mesh.", "Spin fluctuations are left out, and if they are strong here they would add to the resistivity. Spin–orbit coupling is left out, which may matter with Tl.", "In our tests on 20 superconductors, λ in r²SCAN was typically 1.5 times the value inferred from experiment."], "caution": "Some of these results are doubtful; see the notes after them.", "structure": {"cell": {"a": 4.674}, "sites": [["Sc", "3c", 0, 0.5, 0.5], ["Tl", "1a", 0, 0, 0], ["B", "1b", 0.5, 0.5, 0.5]], "relaxed_in": "r²SCAN", "starting_structure": "a calculated one from the Materials Project"}, "values": {"resistivity_300K_microohm_cm": 81, "resistivity_rise_300K_percent_per_K": 0.4, "resistivity_77K_microohm_cm": 12, "resistivity_of_8nm_wire_along_best_of_three_axes_300K_microohm_cm": 110, "current_weighted_mean_free_path_300K_nm": 3.0, "drude_lifetime_300K_fs": 7.3, "electronic_thermal_conductivity_by_wiedemann_franz_300K_W_per_m_K": 9.1, "plasma_energy_eV": 2.9, "root_mean_square_fermi_speed_1e6_m_per_s": 0.29, "states_of_both_spins_at_fermi_level_per_eV_per_atom": 0.79, "electron_phonon_coupling_lambda": 0.6, "transport_electron_phonon_coupling": 0.63, "phonon_energy_below_which_half_of_the_transport_coupling_lies_meV": 19, "phonon_energy_below_which_half_of_the_resistivity_at_77K_lies_meV": 14}, "ground_state": {"method": "r²SCAN", "program": "dft", "energy_above_hull_meV_per_atom": 70, "magnetic_order": "none"}, "notes_on_the_results": {"notes": ["In μΩ cm, the resistivity is 1207 times the transport coupling, λ_tr, over the square of the plasma energy in eV, times 0.90 for how fully 300 K excites the phonons, and times 0.97 for the rest: the current favours the states that scatter least, and the bands change within kT of the Fermi level. The rise with temperature and the value at 77 K are by Ziman's formula, which at 77 K lay 10 to 80% above the full Boltzmann equation in our tests.", "The mean free path is so short that a real crystal's resistivity would begin to saturate, below the value given. The wire is a square one along an edge of the cubic cell, whose walls scatter every electron diffusely. Wires in other directions may differ: in our two tests on cubic metals, they gave up to 7% more in NiAl, and about twice as much in ReO₃.", "The mean free path isn't scaled to the converged plasma energy, and its convergence with the mesh for the Fermi surface wasn't checked. With an eighth of the points on the mesh for the Fermi surface, the resistivity comes out within 1%, and the wire's differs by under 1%. The full mesh's density of states is within 3% of the converged one. The phonons' own mesh wasn't refined. The phonons were calculated directly at none of the wavevectors that would double the primitive cell, so an instability there could be missed."]}, "run_times": {"this_property": ["r²SCAN single point, 2 runs (5 atoms): 2 s (5×5×5 k-mesh) and 5 s (864 k-points) on 4 vCPUs.", "r²SCAN relaxation (5 atoms, 500 k-points, 2 steps): 4 s on 4 vCPUs (Intel Xeon 6975P-C).", "r²SCAN DFPT electron–phonon coupling with its ground state, Boltzmann resistivity and Eliashberg equations (5 atoms, 9×9×9 k-mesh, 3×3×3 q-mesh, 22×22×22 fine k- and q-mesh): 6.4 min on 16 vCPUs (Intel Xeon).", "Together these used 1.7 vCPU-hours."]}}